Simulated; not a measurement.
{"formula": "MoS2", "space_group": "R3m", "property": "point defect", "of": {"defect": "interstitial S"}, "method": {"name": "r²SCAN+rVV10 supercell at one k-point, searched from several starting structures in PBEsol, corrected for its size, and set against HSE06's band edges, with the energies of the states that are stable or nearly so from a larger supercell of 96 atoms", "program": "VASP 6.6.1, with our DFT code for the band edges and the permittivity, and pydefect 0.10.1 for the correction", "known_error": "This sort of defect wasn't checked systematically, but donors' levels deeper than 0.1 eV were 0.4 eV from measured ones on average, and anion vacancies' 0.6 eV; formation energies were 0.5 eV off for Schottky and Frenkel pairs, nearly all in halides, and a like calculation of neutral oxygen vacancies was 0.8 eV off; those tests had no larger supercell."}, "notes": ["Charges from +2 to −2 were calculated, in a supercell of 48 atoms whose images lie 9.6 Å apart. There, at one mean-value k-point, away from Γ, VASP relaxed 31 defect structures with PBEsol, and then, with r²SCAN+rVV10, the best at each charge that the defect held. A relaxation stops, often at its first step in the second functional, once it is predicted to gain under 4 meV more in the first or 8 meV in the second, and that gain is counted. One that runs out of steps may have up to 50 meV left. The size correction (after Kumagai and Oba) uses a static permittivity of 5.9 to 15.0 by axis.", "Only its likeliest places were calculated, so a lower one may have been missed. Only the nearest neighbours are listed, so longer bonds may be left out."], "caution": "The crystal's structure or ground state is in some doubt; see the notes after the results.", "structure": {"cell": {"a": 3.175, "c": 18.582}, "sites": [["Mo", "3a", 0, 0, 0], ["S", "3a", 0, 0, 0.2497], ["S", "3a", 0, 0, 0.417]], "relaxed_in": "r²SCAN+rVV10", "starting_structure": "a measured one from the Crystallography Open Database"}, "values": {"host_band_gap_eV": 1.42, "stable_charges": [0], "transition_levels": [], "formation_energy_with_fermi_level_at_valence_band_top_eV": {"+2": 3.93, "+1": 3.18, "0": 3.07, "-2": 6.8}, "formation_energy_with_fermi_level_in_mid_gap_eV": 3.07, "growth_for_these_energies": {"favours_the_defect": "most", "chemical_potentials_from_elements_at_0_K_eV": {"S": 0.0}, "in_equilibrium_with": ["elemental S"]}, "opposite_growth": {"chemical_potentials_from_elements_at_0_K_eV": {"S": -1.49}, "in_equilibrium_with": ["elemental Mo"], "adds_to_formation_energy_eV": 1.49}}, "ground_state": {"method": "r²SCAN+rVV10", "program": "our DFT code", "energy_above_hull_meV_per_atom": 0, "magnetic_order": "none"}, "notes_on_the_results": {"notes": ["Aligned by the mean electrostatic potential, HSE06's valence-band top lies 0.28 eV below r²SCAN+rVV10's, and its conduction-band bottom 0.10 eV above r²SCAN+rVV10's, whose gap is 1.04 eV with the supercell's settings. Unless it is said below, a deep level stays put while those edges move, so its depth changes by that edge's shift.", "With r²SCAN+rVV10, VASP also relaxed the states that are stable or nearly so in a larger supercell, of 96 atoms whose images lie 12.7 Å apart, and corrected them likewise. That changed their energies by −0.17 eV at +1 and −0.17 eV at 0. The results include those changes, while the structures and any other state's energy are the first cell's. Counting from the valence-band top, the first cell alone gave no level in the gap. A still larger cell might move the formation energy by up to as much again, either way.", "The defect is neutral at every Fermi level, with no level in the gap. No positive state was found to be stable in the gap (though the crossing (+1/0) lies only 0.11 eV inside the valence band). No negative state was found to be stable in the gap (though the crossing (0/−2) lies only 0.44 eV inside the conduction band).", "At a charge of 0, it has 2 S at 2.01 to 2.16 Å.", "The remaining notes are on the crystal's structure and ground state.", "At its size, the gap in r²SCAN+rVV10 is typically 20 to 40% too narrow, by our tests, and can be under half the real one."]}, "run_times": {"this_property": ["Our DFT code, r²SCAN single point, 2 runs (3 atoms): 2 s (196 k-points) and 3 s (722 k-points) on 4 vCPUs (AMD EPYC).", "Our DFT code, r²SCAN single point with band energies, 3 runs (3 atoms): from 6 s (196 k-points, bands at 38 k-points) to 9 s (196 k-points, bands at 151 k-points) on 4 vCPUs (AMD EPYC), summing to 23 s.", "Our DFT code, HSE06 single point with band energies (3 atoms, 432 k-points, bands at 2 k-points): 18 s on 16 vCPUs (AMD EPYC).", "Our DFT code, r²SCAN DFPT Γ-point phonons, permittivity and Born charges with their ground state (3 atoms, 338 k-points, further k-points of its own for the field's response): 28 s on 4 vCPUs (AMD EPYC).", "pydefect, finite-size charge corrections, 25 runs: 2 to 3 s each on 4 vCPUs, summing to 55 s.", "Its runs, timed or not, include those on the perfect crystal, and any on an element, but not those behind its hull of competing phases."]}}